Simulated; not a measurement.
{"material": "amorphous Mo₇₆Fe₁₅N₉", "nominal_atomic_percent": {"Fe": 15.0, "Mo": 76.0, "N": 9.0}, "how_its_cells_were_made": "The learned potential PET-OMat-S 1.0 cooled 6 melts of about 100 atoms (starting temperature 3100 to 3500 K) at 69 to 230 K/ps, with its pressure corrected to DFT's, to 45% of their starting temperature, and then to 300 K in a few ps. VASP, in r²SCAN at one k-point, with collinear spin from a ferromagnetic start, then relaxed each glass's atoms and volume at 0 K. Springs keep nitrogen atoms from pairing while a cell is hot, so a real melt might lose that nitrogen as gas. So fast a quench leaves more disorder than a real glass has, and the composition may really crystallise or unmix.", "cell": "Number 3 of 6. One cell's values scatter about the glass's.", "atoms_in_the_cell": {"Fe": 15, "Mo": 75, "N": 8}, "structure": {"method": "A learned potential's quench, relaxed in r²SCAN by VASP.", "cubic_cell_side_angstrom": 11.28, "positions_angstrom": {"Fe": [[6.17, 9.89, 5.14], [10.1, 0.64, 6.17], [1.9, 4.06, 8.41], [0.13, 0.27, 8.33], [8.91, 5.53, 6.45], [8.35, 3.25, 3.41], [3.04, 6.76, 4.33], [9.22, 10.56, 8.28], [5.77, 1.46, 2.65], [4.02, 2.9, 3.51], [6.92, 11.14, 9.57], [5.86, 4.9, 9.81], [7.13, 4.84, 5.14], [11.19, 9.22, 7.11], [7.37, 6.82, 10.05]], "Mo": [[3.6, 7.77, 1.7], [0.37, 5.07, 10.67], [7.62, 0.85, 6.98], [1.79, 5.58, 6.3], [10.01, 9.56, 1.11], [6.84, 9.23, 7.77], [9.22, 7.58, 8.12], [10.45, 7.5, 2.72], [6.09, 4.34, 2.88], [3.3, 0.66, 2.11], [4.1, 10.0, 6.92], [7.63, 2.25, 1.18], [4.13, 3.12, 9.3], [3.25, 9.99, 0.34], [1.88, 9.92, 9.1], [0.63, 2.62, 6.53], [8.42, 6.04, 3.32], [5.38, 0.71, 0.12], [1.02, 6.77, 8.87], [7.13, 2.55, 9.97], [9.43, 0.5, 10.58], [5.81, 9.02, 11.13], [9.82, 6.59, 0.17], [10.79, 5.04, 4.76], [10.48, 4.55, 2.17], [2.92, 5.28, 10.92], [5.39, 6.3, 0.5], [8.08, 0.61, 4.1], [5.68, 7.33, 3.4], [5.2, 7.67, 8.79], [7.45, 7.5, 5.5], [8.22, 9.07, 3.49], [1.03, 7.95, 0.23], [1.72, 3.15, 1.4], [6.82, 6.1, 7.6], [8.7, 4.74, 9.21], [4.22, 0.67, 5.11], [10.64, 10.34, 4.12], [6.24, 2.44, 5.09], [3.94, 5.5, 8.03], [3.47, 9.31, 4.38], [7.79, 4.78, 0.63], [9.84, 1.01, 2.0], [4.89, 7.56, 6.05], [5.32, 1.23, 7.78], [7.66, 7.87, 1.33], [0.62, 2.36, 9.64], [1.89, 4.2, 4.11], [2.05, 1.49, 4.11], [10.06, 7.56, 5.43], [5.55, 10.06, 2.64], [1.39, 9.52, 2.37], [3.7, 5.19, 2.42], [10.78, 9.22, 9.77], [7.54, 10.84, 1.09], [8.95, 3.07, 5.97], [10.7, 2.43, 4.06], [2.8, 1.19, 10.61], [2.65, 1.09, 7.86], [0.74, 11.23, 0.14], [2.47, 8.03, 7.05], [8.76, 9.78, 6.0], [1.56, 10.79, 6.06], [3.15, 7.81, 10.03], [6.31, 3.59, 7.49], [8.3, 9.1, 10.26], [4.69, 5.03, 5.3], [1.1, 8.18, 4.68], [10.07, 3.02, 0.01], [4.52, 10.45, 9.33], [3.52, 3.06, 6.36], [9.63, 2.36, 8.37], [10.89, 4.9, 7.7], [4.82, 3.15, 0.81], [1.29, 6.18, 2.15]], "N": [[0.34, 0.81, 5.03], [8.23, 1.05, 8.96], [11.22, 10.88, 2.13], [3.05, 3.23, 11.1], [6.07, 0.4, 4.22], [3.46, 9.86, 2.41], [11.09, 2.59, 1.87], [6.81, 6.1, 2.03]]}}, "density": {"method": "The volume that VASP's r²SCAN gave after the learned potential's quench.", "known_error": "Against 31 measured amorphous metals it was 3% high on average, and its root-mean-square error in a change was 9%.", "g_per_cm3": 9.42}}